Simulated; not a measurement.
{"formula": "Pb3O4", "space_group": "P4_2/mbc", "property": "relaxed structure and ground state", "method": {"name": "MS2", "program": "VASP 6.6.1", "in_general": "The crystal is relaxed with density functional theory in VASP, a plane-wave PAW code, using MS2, a meta-GGA functional, with spin. DFT starts from a learned potential's guess (PET-MAD or PET-OMat) where that lies near the starting structure, and from the starting structure too where the guess goes far. A few collinear magnetic orders are tried wherever a moment survives, and the relaxation keeps the starting symmetry unless such an order lowers it. All this is at 0 K, for perfectly ordered crystals, without zero-point energy, spin–orbit coupling, a Hubbard U or long-range dispersion forces. VASP gives the energies, forces and stresses, and our own optimiser moves the atoms and the cell, with the stress corrected for the finite cutoff. In our tests, runs on one structure settled in states up to 0.17 eV per atom apart, and volumes were up to 8% too small.", "caveats": ["Spin–orbit coupling, which is left out, may narrow or close this gap. In our tests on 186 insulators with lead, pooled over methods from PBE and r²SCAN to hybrids and G₀W₀, it took 0.3 eV off the gap in the median, and up to 1.4."]}, "structure": {"cell": {"a": 8.844, "c": 6.648}, "sites": [["Pb", "4d", 0, 0.5, 0.25], ["Pb", "8h", 0.1434, 0.1632, 0], ["O", "8g", 0.3281, 0.8281, 0.25], ["O", "8h", 0.0945, 0.6359, 0]], "relaxed_in": "MS2", "starting_structure": "a measured one from the Crystallography Open Database", "before_relaxation": {"space_group": "P4_2/mbc", "cell": {"a": 8.811, "c": 6.563}, "sites": [["Pb", "4d", 0, 0.5, 0.25], ["Pb", "8h", 0.14, 0.163, 0], ["O", "8g", 0.329, 0.829, 0.25], ["O", "8h", 0.096, 0.637, 0]]}}, "values": {"volume_Å3_per_atom": 18.57, "density_g_per_cm3": 8.76, "formation_energy_eV_per_atom": -1.003, "band_gap_eV": 1.25, "least_direct_gap_eV": 1.32, "magnetic_order": "none"}, "measured": ["Measured at 293 K: a = 8.811 Å and c = 6.563 Å (Gavarri and Weigel, Journal of Solid State Chemistry, 1975; COD 9012124). The relaxed volume is 2.1% larger. In the measured cell, the relaxed fractional coordinates put every atom within 0.03 Å of its measured place."], "notes_on_the_results": {"notes": ["Relaxed Pb₃O₄: space group P4_2/mbc, 28 atoms in the primitive cell, 18.57 Å³ per atom, 8.76 g/cm³", "Neighbours: Pb1 has 6 O (2 at 2.15 and 4 at 2.21 Å) [PbO₆ octahedron, angles 83 to 99°]. Pb2 has 4 O (2 at 2.23, 1 at 2.33 and 1 at 2.75 Å) [PbO₄, all to one side, with angles of 70, 87, 97 and 146°]. O1 has 3 Pb (1 at 2.15 and 2 at 2.23 Å). O2 has 4 Pb (2 at 2.21, 1 at 2.33 and 1 at 2.75 Å). The shortest Pb–Pb distance is 3.32 Å.", "Formation energy: −1.003 eV per atom, from fcc Pb (space group Fm-3m) and O₂ molecules.", "Magnetism: no moments survive from a start with parallel spins.", "Band gap (MS2): 1.25 eV, indirect, from M to Γ. The least direct gap is 1.32 eV, at Γ. Spin–orbit coupling, which is left out, may narrow or close this gap. In our tests on 186 insulators with lead, pooled over methods from PBE and r²SCAN to hybrids and G₀W₀, it took 0.3 eV off the gap in the median, and up to 1.4."]}, "run_times": {"this_calculation": ["VASP, MS2 single point (28 atoms, 8 k-points, spin-polarised, light settings): 18 min on 4 vCPUs (AMD EPYC).", "VASP, MS2 single point (28 atoms, 54 k-points): 7.1 min on 16 vCPUs (Intel Xeon).", "The learned potential PET-OMat, finite-difference Hessian to precondition DFT's relaxation (28 atoms): 14 s on 4 vCPUs (Intel Xeon).", "VASP, MS2 relaxation (28 atoms, 8 k-points, 3 steps): 13 min on 16 vCPUs (AMD EPYC).", "VASP, MS2 single point with band energies (28 atoms, 16 k-points, bands at 81 k-points): 41 min on 16 vCPUs (AMD EPYC).", "Together these used 17 vCPU-hours."]}}